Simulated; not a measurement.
{"formula": "Li4P2O7", "space_group": "P2_1/c", "property": "Bader charges", "method": {"name": "r²SCAN, with Bader's analysis of the density", "program": "our DFT code", "known_error": "In our tests on over 100 crystals, our DFT code's and VASP's mean charges of an element differed by 0.01 e in the median, and by about 0.3 e at most, in perchlorates, where our DFT code's match a calculation with all the electrons."}, "notes": ["A Bader charge is not an oxidation state: in a salt it's usually smaller, and in an alloy it also counts how the atoms share the space.", "Our own script averages the atoms' charges, and gives any maximum of the density on a bond between two like atoms of a non-metal or metalloid to those atoms.", "The remaining notes are on the crystal's structure and ground state.", "The gap in r²SCAN is typically 20 to 30% too narrow, by our tests."], "values": {"mean_charges_e": {"Li": 0.9, "P": 3.87, "O": -1.62}, "mean_basin_volumes_Å3": {"Li": 3.1, "P": 2.8, "O": 17.6}}, "structure": {"cell": {"a": 5.172, "b": 13.865, "c": 9.413, "beta": 123.2}, "sites": [["Li", "4e", 0.1002, 0.1075, 0.4318], ["Li", "4e", 0.1447, 0.718, 0.9481], ["Li", "4e", 0.2573, 0.1745, 0.9532], ["Li", "4e", 0.2618, 0.5582, 0.4401], ["P", "4e", 0.4352, 0.0519, 0.2637], ["P", "4e", 0.4426, 0.6667, 0.7619], ["O", "4e", 0.1382, 0.0692, 0.255], ["O", "4e", 0.1444, 0.6886, 0.7488], ["O", "4e", 0.2796, 0.2214, 0.596], ["O", "4e", 0.2956, 0.6124, 0.1071], ["O", "4e", 0.3863, 0.0533, 0.088], ["O", "4e", 0.4083, 0.6705, 0.5904], ["O", "4e", 0.4495, 0.0574, 0.6642]], "relaxed_in": "r²SCAN", "starting_structure": "a measured one from the Crystallography Open Database"}, "ground_state": {"method": "r²SCAN", "program": "our DFT code", "energy_above_hull_meV_per_atom": 0, "magnetic_order": "none"}, "run_times": {"this_property": ["Our DFT code, r²SCAN single point with Bader charges (52 atoms, 72 k-points): 42 s on 16 vCPUs (Intel Xeon)."]}}